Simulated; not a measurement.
{"formula": "ScMg3", "space_group": "Fm-3m", "property": "orbital make-up of the electronic states", "method": {"name": "r²SCAN, with Löwdin's projections of the states", "program": "our DFT code", "known_error": "In our tests on 61 crystals, our DFT code and VASP agreed within 0.05 eV on a centre and 1 point on a share nine times in ten, but another choice of orbitals often changes a share by 10 to 60% of itself, and typically moves a centre by 0.1 eV, or by 0.3 for an early metal's d and 0.7 for a metal's p."}, "notes": ["Our DFT code projects the states on free atoms' orbitals, made orthogonal by Löwdin's method, and our own script averages over energy, so counts and shares are approximate.", "A shell's centre is the mean energy of the middle 80% of its filled states, over all its element's atoms, and its marks are the means around their 10% and 90% points. Its count includes its share of the bonds, so a formally empty shell has one too.", "Energies are from the Fermi level, and states are counted down to −17 eV. A shell may have gaps between its marks, so its centre is a mean and needn't be a level. Weight in a distant band can pull a mark far out, and the centre too.", "Densities of states are of both spins, and are converged to about 5%, except beside narrow peaks and in dips. Those at the Fermi level are averaged over about 0.1 eV, so beside a steep edge they take in its tail.", "The d shell of Sc is wide enough to take in part of the neighbours' states, so its weight in the filled states and at the Fermi level can be too high."], "caution": "Some of these results are doubtful; see the notes after them.", "values": {"filled_shells": {"Sc 3d": {"electrons_per_atom": 2.4, "centre_eV": -1.16, "lower_mark_eV": -2.9, "upper_mark_eV": -0.3}}, "states_at_the_fermi_level_per_eV_per_atom": 0.52, "mean_states_per_eV_per_atom_in_ranges_from_the_fermi_level": {"−1.5 to 0 eV": 0.57, "−0.3 to 0 eV": 0.41, "0 to 0.3 eV": 0.65, "0 to 1.5 eV": 0.99}, "shares_at_the_fermi_level_percent": {"Sc 3d": 59, "the rest": 41}, "states_at_the_fermi_level_per_eV_per_atom_of_its_element": {"Sc 3d": 1.22}}, "structure": {"cell": {"a": 7.108}, "sites": [["Sc", "4a", 0, 0, 0], ["Mg", "4b", 0.5, 0.5, 0.5], ["Mg", "8c", 0.25, 0.25, 0.25]], "relaxed_in": "r²SCAN", "starting_structure": "a calculated one from the Alexandria database"}, "ground_state": {"method": "r²SCAN", "program": "our DFT code", "energy_above_hull_meV_per_atom": 0, "magnetic_order": "none"}, "notes_on_the_results": {"notes": ["Within 1.5 eV of the Fermi level the density of states, per eV and atom and averaged over about 0.1 eV, is highest (1.87) at +1.25 eV. Within 1.5 eV of the Fermi level it is lowest (0.36) at +0.40 eV.", "The rest of the states lies in shells that aren't named, such as most elements' outer s, or in no orbital, as between the atoms. At the Fermi level it is so large that the named shells are a poor description. Most metals' empty p shells aren't projected on, so their neighbours' counts and shares take in part of that weight."]}, "run_times": {"this_property": ["Our DFT code, r²SCAN single point with density of states (4 atoms, 9×9×9 k-mesh, 16×16×16 k-mesh for the density of states): 6 s on 4 vCPUs (AMD EPYC)."]}}